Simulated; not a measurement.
{"formula": "LaGeF7", "space_group": "P2_1/c", "property": "electric field gradients and quadrupole couplings", "method": {"name": "r²SCAN", "program": "dft", "known_error": "In our tests on 74 crystals, 83 quadrupole couplings of various elements lay typically 10% from the measured ones, and within 25% four times in five, though small ones can be far off."}, "notes": ["The gradients are for atoms at rest. Vzz is the tensor's principal value of largest size. A coupling is the size of eQVzz/h, for the isotope's tabulated quadrupole moment Q (Stone, IAEA, INDC(NDS)-0833, 2021). A site's number counts its element's sites in the structure's order.", "The remaining notes are on the crystal's structure and ground state.", "The gap of a halide in r²SCAN is typically 25 to 35% too narrow, by our tests."], "caution": "Some of these results are doubtful; see the notes after them.", "structure": {"cell": {"a": 9.117, "b": 5.436, "c": 12.211, "beta": 118.99}, "sites": [["La", "4e", 0.1902, 0.2388, 0.2618], ["Ge", "4e", 0.2772, 0.7438, 0.042], ["F", "4e", 0.0409, 0.63, 0.7234], ["F", "4e", 0.0519, 0.736, 0.9538], ["F", "4e", 0.2676, 0.5588, 0.1612], ["F", "4e", 0.2709, 0.0153, 0.1236], ["F", "4e", 0.2862, 0.0318, 0.4632], ["F", "4e", 0.289, 0.5699, 0.4249], ["F", "4e", 0.498, 0.2389, 0.3676]], "relaxed_in": "r²SCAN", "starting_structure": "a guess, made by putting other elements into another crystal's structure, and relaxing or resizing it with learned potentials"}, "values": {"sites": {"La": {"Vzz_1e21_V_per_m2": -10.4, "asymmetry": 0.81, "Vzz_axis": "at 40° to its shortest bond (to F)", "isotope": "139La", "quadrupole_coupling_size_MHz": 52.0, "highest_NQR_line_MHz": 10.4}, "Ge": {"Vzz_1e21_V_per_m2": -0.43, "asymmetry": 0.92, "isotope": "73Ge", "quadrupole_coupling_size_MHz": 2.02, "highest_NQR_line_MHz": 0.312}, "F1": {"Vzz_1e21_V_per_m2": 3.55, "asymmetry": 0.79}, "F2": {"Vzz_1e21_V_per_m2": 14.8, "asymmetry": 0.07}, "F3": {"Vzz_1e21_V_per_m2": 14.6, "asymmetry": 0.04}, "F4": {"Vzz_1e21_V_per_m2": 14.8, "asymmetry": 0.05}, "F5": {"Vzz_1e21_V_per_m2": 14.3, "asymmetry": 0.04}, "F6": {"Vzz_1e21_V_per_m2": 15.1, "asymmetry": 0.06}, "F7": {"Vzz_1e21_V_per_m2": 15.3, "asymmetry": 0.03}}}, "ground_state": {"method": "r²SCAN", "program": "dft", "energy_above_hull_meV_per_atom": 0, "magnetic_order": "none"}, "notes_on_the_results": {"notes": ["Where the asymmetry is near 1, Vzz's sign and axis say little."]}, "run_times": {"this_property": ["r²SCAN single point with electric field gradients (36 atoms, 72 k-points): 19 s on 16 vCPUs (AMD EPYC)."]}}